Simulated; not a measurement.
{"series": "Cu in place of Al at the grain boundaries of Al3Sc (L12)", "what_changes": "the boundary", "about": "These values are gathered from the members' own records, and the series may have further members that aren't given here. A pair of members is compared in the methods that have both. The methods disagree on it if two put it in opposite orders, each by more than any stated margin, and it's otherwise too close to tell if one is within that margin. Signs are counted likewise. A percentage is null where the mean size is within the margin. Agreement between methods doesn't show that they're right.", "quantities": [{"quantity": "segregation energy, in eV: the guest's lowest form at the boundary less its lowest in the bulk, so negative where it's bound", "methods_and_checks": ["r²SCAN relaxations, from a learned potential's search, with the other methods as single points on those structures, scaled to their own lattices. They're at 0 K, with one guest in a small periodic cell. A guest is kept to its named sort of site, in the bulk too, though it may prefer another. In our tests on 6 cases in conducting compounds, twice the area moved the lowest segregation energy by 0.03 eV on average (3% of the mean size, and at most 0.05 eV), and the change in the work of separation by 0.02 eV on average (2% of the mean size, and at most 0.03 eV). Harder searches on other potentials found a form over 0.05 eV lower, in the bulk or at the boundary, in 1 of 20 random cases, and on the faces in 1 of 20. The wider cells were of NiAl, RuAl and TiN, the searches were in those, ZrN and TaN, and neither had a silicide or an antisite. Too few measurements could be compared to pass or fail our segregation energies in conducting compounds. Against the only one, a loosely measured free energy in NiAl, r²SCAN bound the guest too strongly, by 438% of the measured size."], "members": [{"member": "Σ11 (113)[1-10] symmetric tilt boundary", "r²SCAN": 0.11, "PBEsol": 0.12, "RPBE": 0.14}, {"member": "Σ5 (210)[001] symmetric tilt boundary", "r²SCAN": -0.63, "PBEsol": -0.6, "RPBE": -0.51}, {"member": "Σ3 (112)[1-10] symmetric tilt boundary", "r²SCAN": -0.03, "PBEsol": -0.05, "RPBE": 0.02}, {"member": "Σ5 (310)[001] symmetric tilt boundary", "r²SCAN": -0.71, "PBEsol": -0.65, "RPBE": -0.56}], "agreement": {"margin": 0.05, "all methods": {"on_each_member's_sign": {"agree": 3, "disagree": 0, "too_close_to_tell": 1}, "on_each_pair's_order": {"agree": 5, "disagree": 0, "too_close_to_tell": 1}}, "PBEsol against r²SCAN": {"on_each_member's_sign": {"agree": 3, "disagree": 0, "too_close_to_tell": 1}, "on_each_pair's_order": {"agree": 5, "disagree": 0, "too_close_to_tell": 1}, "mean_difference": 0.02, "mean_absolute_difference_as_percent_of_the_mean_size": 8.1, "mean_absolute_difference_in_changes_between_members_as_percent_of_their_mean_size": 8.5}, "RPBE against r²SCAN": {"on_each_member's_sign": {"agree": 3, "disagree": 0, "too_close_to_tell": 1}, "on_each_pair's_order": {"agree": 5, "disagree": 0, "too_close_to_tell": 1}, "mean_difference": 0.0875, "mean_absolute_difference_as_percent_of_the_mean_size": 23.6, "mean_absolute_difference_in_changes_between_members_as_percent_of_their_mean_size": 14.1}}}, {"quantity": "change in the ideal work of separation, in eV for each guest, when the boundary is parted into two free faces, with the guest in its lowest form on or just under either face", "methods_and_checks": ["r²SCAN relaxations, from a learned potential's search, with the other methods as single points on those structures, scaled to their own lattices. They're at 0 K, with one guest in a small periodic cell. A guest is kept to its named sort of site, in the bulk too, though it may prefer another. In our tests on 6 cases in conducting compounds, twice the area moved the lowest segregation energy by 0.03 eV on average (3% of the mean size, and at most 0.05 eV), and the change in the work of separation by 0.02 eV on average (2% of the mean size, and at most 0.03 eV). Harder searches on other potentials found a form over 0.05 eV lower, in the bulk or at the boundary, in 1 of 20 random cases, and on the faces in 1 of 20. The wider cells were of NiAl, RuAl and TiN, the searches were in those, ZrN and TaN, and neither had a silicide or an antisite. Too few measurements could be compared to pass or fail our changes to cohesion in conducting compounds. r²SCAN had the right sign for 0 of 2 guests that mechanical tests find to strengthen NiAl's boundaries, or for 2 of 2 with the guest left where the cut finds it. No other compound was checked."], "members": [{"member": "Σ11 (113)[1-10] symmetric tilt boundary", "r²SCAN": -0.03, "PBEsol": -0.02, "RPBE": -0.08}, {"member": "Σ5 (210)[001] symmetric tilt boundary", "r²SCAN": 0.68, "PBEsol": 0.69, "RPBE": 0.54}, {"member": "Σ3 (112)[1-10] symmetric tilt boundary", "note": "In r²SCAN, on the faces, the cell without the guest is magnetic, which may be an artefact. ", "r²SCAN": -0.25, "PBEsol": -0.18, "RPBE": -0.23}, {"member": "Σ5 (310)[001] symmetric tilt boundary", "r²SCAN": 0.38, "PBEsol": 0.38, "RPBE": 0.38}], "agreement": {"margin": 0.05, "all methods": {"on_each_member's_sign": {"agree": 3, "disagree": 0, "too_close_to_tell": 1}, "on_each_pair's_order": {"agree": 6, "disagree": 0}}, "PBEsol against r²SCAN": {"on_each_member's_sign": {"agree": 3, "disagree": 0, "too_close_to_tell": 1}, "on_each_pair's_order": {"agree": 6, "disagree": 0}, "mean_difference": 0.0225, "mean_absolute_difference_as_percent_of_the_mean_size": 6.7, "mean_absolute_difference_in_changes_between_members_as_percent_of_their_mean_size": 6.6}, "RPBE against r²SCAN": {"on_each_member's_sign": {"agree": 3, "disagree": 0, "too_close_to_tell": 1}, "on_each_pair's_order": {"agree": 6, "disagree": 0}, "mean_difference": -0.0425, "mean_absolute_difference_as_percent_of_the_mean_size": 15.7, "mean_absolute_difference_in_changes_between_members_as_percent_of_their_mean_size": 16.6}}}]}